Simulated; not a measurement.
{"formula": "C15H10F2N2O5", "space_group": "Pc", "property": "relaxed structure and formation energy", "method": {"name": "r²SCAN+rVV10", "program": "dft", "known_error": "On molecular and organic crystals with hydrogen in our tests, none with a Hubbard U, it put 14 formation energies 0.1 eV per atom below their measured enthalpies, and made volumes 5% too small, on average. Its competing phases and elements may have used any of our builds. Put on one zero, their energies agreed within 0.13 meV per atom in nine of ten, but about one magnetic run in fifty ended in another state."}, "notes": ["The hull is built from a list of measured and predicted phases of these elements, in the same method. Most of those were relaxed by a learned potential and then loosely by DFT, which in a few left the potential's cell as it was.", "The formation energy leaves out zero-point energy, which matters with so much hydrogen, and in our tests those of compounds rich in N–H bonds lay 0.06 to 0.19 eV per atom below their measured enthalpies.", "The cohesive energy is relative to free atoms, and not to free molecules.", "An organic compound can lie far above the hull and still keep, since its bonds change only over high barriers.", "The groups are judged by their atoms' distances, and leave out bonds to metals.", "A label such as C1 counts that element's sites, in the structure's order.", "The formation energy is relative to graphite, H₂ molecules, O₂ molecules, N₂ molecules and F₂ molecules.", "Our list of phases has no other structure of this formula, so none was compared.", "In a crystal of molecules, the gap in r²SCAN+rVV10 was typically 35 to 45% narrower than by G₀W₀ in our tests."], "structure": {"cell": {"a": 4.892, "b": 14.072, "c": 9.394, "beta": 96.05}, "sites": [["C", "2a", 0, 0.0153, 0], ["C", "2a", 0.0314, 0.284, 0.5801], ["C", "2a", 0.0557, 0.1856, 0.979], ["C", "2a", 0.122, 0.0929, 0.9404], ["C", "2a", 0.3484, 0.2199, 0.4375], ["C", "2a", 0.6041, 0.4308, 0.8049], ["C", "2a", 0.6797, 0.4766, 0.2762], ["C", "2a", 0.7176, 0.3553, 0.7376], ["C", "2a", 0.7642, 0.2947, 0.1214], ["C", "2a", 0.7455, 0.1208, 0.1351], ["C", "2a", 0.812, 0.029, 0.0979], ["C", "2a", 0.8698, 0.4593, 0.1786], ["C", "2a", 0.8669, 0.2, 0.078], ["C", "2a", 0.9156, 0.37, 0.6426], ["C", "2a", 0.9882, 0.4635, 0.6149], ["H", "2a", 0.0567, 0.0556, 0.4704], ["H", "2a", 0.1446, 0.3558, 0.1201], ["H", "2a", 0.1988, 0.1845, 0.3609], ["H", "2a", 0.422, 0.1714, 0.5234], ["H", "2a", 0.4555, 0.418, 0.8804], ["H", "2a", 0.5174, 0.2465, 0.383], ["H", "2a", 0.5908, 0.4178, 0.3292], ["H", "2a", 0.5947, 0.1326, 0.2096], ["H", "2a", 0.6584, 0.2828, 0.7577], ["H", "2a", 0.7195, 0.0314, 0.6457], ["O", "2a", 0.2272, 0.3028, 0.495], ["O", "2a", 0.3437, 0.0094, 0.3019], ["O", "2a", 0.4596, 0.1386, 0.7995], ["O", "2a", 0.5216, 0.3024, 0.1435], ["O", "2a", 0.9554, 0.2039, 0.6039], ["N", "2a", 0.321, 0.0735, 0.84], ["N", "2a", 0.9468, 0.3671, 0.1403], ["F", "2a", 0.1585, 0.2603, 0.9171], ["F", "2a", 0.1737, 0.484, 0.5242]], "relaxed_in": "r²SCAN+rVV10", "before_relaxation": {"source": "a measured one from the Crystallography Open Database", "space_group": "Pc", "cell": {"a": 4.882, "b": 14.116, "c": 10.07, "beta": 93.89}, "sites": [["C", "2a", 0, 0.0179, 0], ["C", "2a", 0.0061, 0.2872, 0.5583], ["C", "2a", 0.0306, 0.187, 0.9704], ["C", "2a", 0.108, 0.0955, 0.9379], ["C", "2a", 0.3113, 0.2245, 0.4143], ["C", "2a", 0.5781, 0.429, 0.7803], ["C", "2a", 0.6519, 0.4779, 0.2531], ["C", "2a", 0.6936, 0.3558, 0.7148], ["C", "2a", 0.7324, 0.2953, 0.1053], ["C", "2a", 0.7327, 0.1212, 0.1268], ["C", "2a", 0.8105, 0.0305, 0.0936], ["C", "2a", 0.8375, 0.4601, 0.1582], ["C", "2a", 0.8429, 0.2006, 0.0664], ["C", "2a", 0.8872, 0.3714, 0.6211], ["C", "2a", 0.957, 0.4651, 0.5941], ["H", "2a", 0.0561, 0.0435, 0.4782], ["H", "2a", 0.0742, 0.358, 0.1177], ["H", "2a", 0.1737, 0.1934, 0.3555], ["H", "2a", 0.3781, 0.1807, 0.4832], ["H", "2a", 0.4494, 0.4166, 0.8434], ["H", "2a", 0.4628, 0.2447, 0.3635], ["H", "2a", 0.5759, 0.4274, 0.2991], ["H", "2a", 0.6037, 0.1297, 0.1909], ["H", "2a", 0.6412, 0.2934, 0.7332], ["H", "2a", 0.7344, 0.0222, 0.6347], ["O", "2a", 0.1911, 0.306, 0.4746], ["O", "2a", 0.3408, 0.0045, 0.3066], ["O", "2a", 0.4371, 0.141, 0.7977], ["O", "2a", 0.4904, 0.3034, 0.125], ["O", "2a", 0.9435, 0.2077, 0.5877], ["N", "2a", 0.3051, 0.0768, 0.8381], ["N", "2a", 0.9148, 0.3666, 0.1228], ["F", "2a", 0.1236, 0.2615, 0.9079], ["F", "2a", 0.1382, 0.4862, 0.5051]]}}, "values": {"formation_energy_eV_per_atom": -0.316, "energy_above_hull_meV_per_atom": 368, "cohesive_energy_eV_per_atom": 5.16, "band_gap_eV": 2.19, "gap_is_direct": true, "least_direct_gap_eV": 2.19, "density_g_per_cm3": 1.74, "volume_Å3_per_atom": 9.46, "magnetic_order": "none", "covalent_groups_of_non_metals_per_formula_unit": {"C15H10F2N2O5": 1}, "dimensions_of_bonding": 0, "is_polar": true, "nearest_neighbours_Å": {"H–N": 1.02, "C–H": 1.08, "C–O": 1.22, "O–N": 1.22, "C–F": 1.33, "C–C": 1.38}, "neighbours": {"C1, C6, C7, C8, C10 and C11": "1 H at 1.08 Å and 2 C at 1.38 to 1.40 Å (C–C–C 119 to 122°)", "C2": "2 O at 1.22 and 1.34 Å (123° apart) and 1 C at 1.48 Å", "C3 and C15": "1 F at 1.33 to 1.34 Å and 2 C at 1.39 to 1.40 Å", "C4 and C12": "2 C at 1.39 to 1.40 Å and 1 N at 1.41 to 1.45 Å", "C5": "3 H (1 at 1.08 and 2 at 1.09 Å) and 1 O at 1.44 Å", "C9": "1 O at 1.23 Å, 1 N at 1.35 Å and 1 C at 1.50 Å", "C13 and C14": "3 C at 1.39 to 1.50 Å", "H1, H3, H4, H5, H6, H7, H8, H9 and H10": "1 C at 1.08 to 1.09 Å", "H2": "1 N at 1.02 Å, facing 1 O at 1.98 Å (N–H···O 158°)", "O1": "2 C at 1.34 and 1.44 Å (114° apart)", "O2 and O3": "1 N at 1.22 to 1.23 Å", "O4 and O5": "1 C at 1.22 to 1.23 Å", "N1": "2 O at 1.22 and 1.23 Å (123° apart) and 1 C at 1.45 Å", "N2": "1 H at 1.02 Å and 2 C at 1.35 and 1.41 Å (C–N–C 122°)", "F1 and F2": "1 C at 1.33 to 1.34 Å"}, "lowest_mixture_of_other_formulas": [{"formula": "C", "share_of_atoms": 0.382}, {"formula": "NH4HCO3", "space_group": "Pccn", "share_of_atoms": 0.294, "formation_energy_eV_per_atom": -0.965, "structure_is_from": "the Materials Project"}, {"formula": "NH4HF2", "space_group": "Pmna", "share_of_atoms": 0.235, "formation_energy_eV_per_atom": -1.183, "structure_is_from": "the Materials Project"}, {"formula": "CO2", "space_group": "Pa-3", "share_of_atoms": 0.088, "formation_energy_eV_per_atom": -1.384, "structure_is_from": "the Materials Project"}], "energy_above_that_mixture_meV_per_atom": 368}, "measured": ["Measured at 223 K: a = 4.882 Å, b = 14.116 Å, c = 10.070 Å and β = 93.89° (Ren et al., Organic letters, 2011; COD 1502289). The relaxed volume is 7.1% smaller. In the measured cell, the relaxed fractional coordinates put every atom but H within 0.22 Å of its measured place, and every H within 0.31 Å. A measured place of H is often rough, above all where it was found with X-rays, which hardly see H and put it too near the atom that it is bonded to."], "notes_on_the_results": {"notes": ["DFT reaches this structure both by itself and after a learned potential has taken the relaxation's first steps. No distortion of lower symmetry was looked for, except any that an order of spins or orbitals brings, so the crystal may be unstable against one.", "Its volume ends 7% smaller and its cell's c ends 7% shorter than in the measured structure from which it began. The calculation leaves out thermal and zero-point expansion.", "The strongest bonds, judged by their lengths, form separate C₁₅H₁₀O₅N₂F₂ groups, and the shortest contact between those is H–O at 1.98 Å. Between atoms other than H it is O–F at 2.69 Å.", "No moments survive from a start with parallel spins.", "The band gap is direct, at the zone-boundary point k = (0.5, 0, 0). The valence bands are as high at the zone-boundary point k = (0.5, 0.5, 0), to within 0.01 eV. Here k is in the reciprocal axes of the conventional cell."]}, "run_times": {"relaxation_and_ground_state": ["The learned potential PET-MAD, first guess at the structure, which DFT may not use (68 atoms): 51 s on 4 vCPUs (AMD EPYC).", "r²SCAN+rVV10 single point, 2 runs (68 atoms, 20 k-points, spin-polarised): 27 to 30 s each on 16 vCPUs.", "r²SCAN+rVV10 relaxation, 5 runs (68 atoms): from 10 s (12 k-points, 2 steps) to 68 s (20 k-points, 15 steps) on 16 vCPUs (AMD EPYC), summing to 2.5 min.", "r²SCAN+rVV10 single point with band energies, 3 runs (68 atoms, 20 k-points): from 27 s (bands at 21 k-points) to 61 s (bands at 92 k-points) on 16 vCPUs (AMD EPYC), summing to 2.0 min.", "Together these used 91 vCPU-minutes."]}}